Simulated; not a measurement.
{"formula": "TiNiP2", "space_group": "Pnma", "property": "electric field gradients and quadrupole couplings", "method": {"name": "r²SCAN", "program": "our DFT code", "known_error": "In our tests on 74 crystals, 83 quadrupole couplings of various elements lay typically 10% from the measured ones, and within 25% four times in five, though small ones can be far off."}, "notes": ["The gradients are for atoms at rest. Vzz is the tensor's principal value of largest size. A coupling is the size of eQVzz/h, for the isotope's tabulated quadrupole moment Q (Stone, IAEA, INDC(NDS)-0833, 2021). A site's number counts its element's sites in the structure's order.", "The gradient at Ni is less sure than the known error says. In our repeats of gradients over 0.3 × 10²¹ V/m² that passed our other checks, our DFT code's and VASP's sizes differed by over a quarter at 17 of 48 sites of Ni and 12 of 44 of Ir, against 4% of all others."], "caution": "Some of these results are doubtful; see the notes after them.", "structure": {"cell": {"a": 5.227, "b": 3.309, "c": 12.229}, "sites": [["Ti", "4c", 0.018, 0.25, 0.1695], ["Ni", "4c", 0.0156, 0.25, 0.4143], ["P", "4c", 0.1377, 0.25, 0.694], ["P", "4c", 0.1856, 0.25, 0.964]], "relaxed_in": "r²SCAN", "starting_structure": "a calculated one from the Alexandria database"}, "values": {"sites": {"Ti": {"Vzz_1e21_V_per_m2": -1.02, "asymmetry": 0.97, "isotope": "49Ti", "quadrupole_coupling_size_MHz": 6.08, "highest_NQR_line_MHz": 1.17}, "Ni": {"Vzz_1e21_V_per_m2": 2.75, "asymmetry": 0.89, "isotope": "61Ni", "quadrupole_coupling_size_MHz": 10.8, "highest_NQR_line_MHz": 6.05}, "P1": {"Vzz_1e21_V_per_m2": 6.01, "asymmetry": 0.35}, "P2": {"Vzz_1e21_V_per_m2": -6.19, "asymmetry": 0.8}}}, "ground_state": {"method": "r²SCAN", "program": "our DFT code", "energy_above_hull_meV_per_atom": 60, "magnetic_order": "none"}, "notes_on_the_results": {"notes": ["At Ni, P1 and P2, a coarser mesh of k-points may change the gradient by up to a quarter, or by 0.04 × 10²¹ V/m² where it is small.", "Where the asymmetry is near 1, Vzz's sign and axis say little."]}, "run_times": {"this_property": ["Our DFT code, r²SCAN single point with electric field gradients, 2 runs (16 atoms): 7 s (396 k-points) and 23 s (936 k-points) on 16 vCPUs (AMD EPYC)."]}}